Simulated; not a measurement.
{"formula": "MgZnTe2", "space_group": "P-4m2", "property": "Seebeck coefficient against doping and temperature", "of": {"carriers": "electrons"}, "method": {"name": "Boltzmann equation at a constant relaxation time, on HSE06's bands with spin–orbit coupling, as our own script fitted them to its levels and r²SCAN's", "program": "The DFT code and BoltzTraP2 26.3.1", "known_error": "In our only tests with gaps over 1 eV in r²SCAN, on three oxides and TiCoSb, whose gaps reach 2.2 eV, it fell short of all 14 measured coefficients, typically by a third."}, "notes": ["BoltzTraP2 interpolated the bands from 158 k-points that symmetry leaves distinct, and misses further points near the edges by about 1 meV.", "Each mass is that of one parabolic band with as many electrons and the same conductivity or Seebeck coefficient.", "The values without an axis are for grains of all orientations side by side.", "While one sign of carrier conducts, the coefficient depends on how the relaxation time changes with energy, and not on its length. The second set of values has scattering in proportion to the density of states, which in doped crystals missed measurements by more, nearly always falling short, and sometimes had the wrong sign.", "Doping only moves the Fermi level in the static crystal's bands, which is crude at 10²¹ per cm³. Phonon drag and polarons are left out, and whether the crystal can be so doped or so heated isn't calculated.", "The remaining notes are on the crystal's structure and ground state.", "The gap in r²SCAN+rVV10 is typically 20 to 30% too narrow, by our tests.", "With spin–orbit coupling a gap in r²SCAN+rVV10 is usually too narrow, so it needn't be nearer the real one than the gap without."], "caution": "Some of these results are doubtful; see the notes after them.", "values": {"net_doping_per_cm3": [1e+18, 1e+19, 1e+20, 1e+21], "seebeck_coefficient_microvolt_per_K": {"300 K": [-260, -99, -55, null], "600 K": [-362, -185, -101, null], "900 K": [-448, -265, -146, null]}, "seebeck_coefficient_with_scattering_by_density_of_states_microvolt_per_K": {"300 K": [-210, -60, 1, null], "600 K": [-292, -112, -3, null], "900 K": [-348, -159, -24, null]}, "seebeck_coefficient_by_axis_microvolt_per_K": {"a": {"300 K": [-260, -99, -55, null], "600 K": [-362, -185, -102, null], "900 K": [-449, -266, -148, null]}, "c": {"300 K": [-260, -98, -54, null], "600 K": [-361, -184, -99, null], "900 K": [-446, -262, -142, null]}}, "conductivity_over_relaxation_time_1e18_per_ohm_m_s": {"300 K": [0.17, 1.6, 12, null], "600 K": [0.15, 1.5, 11, null], "900 K": [0.14, 1.3, 11, null]}, "conductivity_over_relaxation_time_by_axis_1e18_per_ohm_m_s": {"a": {"300 K": [0.18, 1.6, 12, null], "600 K": [0.16, 1.5, 12, null], "900 K": [0.14, 1.4, 11, null]}, "c": {"300 K": [0.15, 1.4, 10, null], "600 K": [0.14, 1.3, 10, null], "900 K": [0.12, 1.2, 9.3, null]}}, "fermi_level_above_the_conduction_band_bottom_eV": {"300 K": [-0.01, 0.1, 0.33, null], "600 K": [-0.08, 0.07, 0.31, null], "900 K": [-0.18, 0.01, 0.27, null]}, "conductivity_mass_in_electron_masses": {"300 K": [0.17, 0.18, 0.24, null], "600 K": [0.18, 0.19, 0.25, null], "900 K": [0.21, 0.22, 0.27, null]}, "seebeck_mass_in_electron_masses": {"300 K": [0.16, 0.16, 0.4, null], "600 K": [0.18, 0.19, 0.39, null], "900 K": [0.23, 0.26, 0.42, null]}, "highest_power_factor_over_relaxation_time_1e10_W_per_m_K2_s": {"300 K": 3.7, "600 K": 14, "900 K": 34}, "doping_at_that_power_factor_per_cm3": {"300 K": 2e+20, "600 K": 4e+20, "900 K": 4e+20}, "seebeck_coefficient_at_that_power_factor_microvolt_per_K": {"300 K": -47, "600 K": -66, "900 K": -98}, "with_a_coefficient_of_at_least_100_microvolt_per_K": {"highest_power_factor_over_relaxation_time_1e10_W_per_m_K2_s": {"300 K": 1.6, "600 K": 12, "900 K": 33}, "doping_at_that_power_factor_per_cm3": {"300 K": 5e+18, "600 K": 1e+20, "900 K": 4e+20}, "seebeck_coefficient_at_that_power_factor_microvolt_per_K": {"300 K": -134, "600 K": -100, "900 K": -100}}, "gap_of_these_bands_eV": 2.25}, "structure": {"cell": {"a": 4.409, "c": 6.319}, "sites": [["Mg", "1a", 0, 0, 0], ["Zn", "1c", 0.5, 0.5, 0.5], ["Te", "2g", 0, 0.5, 0.2651]], "relaxed_in": "r²SCAN+rVV10", "starting_structure": "a calculated one, made by putting other elements into a structure from the Materials Project or the Crystallography Open Database and relaxing it with the learned potential PET-OMat"}, "ground_state": {"method": "r²SCAN+rVV10", "program": "dft", "energy_above_hull_meV_per_atom": 21, "magnetic_order": "none"}, "notes_on_the_results": {"notes": ["The bands are r²SCAN's, corrected by a fit to HSE06's own levels at 49 k-points. Near the edges the fit misses a point that is left out of it by about 1 meV, on average.", "The bands have a gap of 2.25 eV, against a gap of 1.89 eV in r²SCAN with spin–orbit coupling.", "Within 0.3 eV of their bottom, the conduction bands have minima at Γ (one valley) and at R (2 valleys, 0.26 eV higher). Valleys with a barrier of under 15 meV between them count as one.", "A null Seebeck coefficient at one doping is where the Fermi level would lie over 0.5 eV beyond the gap, which wasn't calculated.", "The highest power factor is sought among the dopings of 10¹⁷ to 10²¹ per cm³ that give the coefficient the carriers' own sign, and leave the Fermi level within 0.5 eV of the gap. At 600 and 900 K it is still rising at one of those limits. At 300, 600 and 900 K its coefficient is under 100 μV/K in size, so the carriers' own conduction of heat would leave a poor thermoelectric.", "The remaining notes are on the crystal's structure and ground state.", "Another structure of this formula, one from Alexandria in space group I-42d, lies 6 meV per atom below the crystal."]}, "run_times": {"this_property": ["r²SCAN single point, 2 runs (4 atoms): 5 s (72 k-points) and 7 s (294 k-points) on 4 vCPUs (AMD EPYC).", "r²SCAN single point with band energies, 2 runs (4 atoms, 72 k-points): 5 s (bands at 10 k-points) and 9 s (bands at 63 k-points) on 4 vCPUs (AMD EPYC).", "r²SCAN+SOC single point with band energies, 4 runs (4 atoms, 72 k-points): from 10 s (bands at 8 k-points) to 27 s (bands at 56 k-points) on 4 vCPUs (AMD EPYC), summing to 68 s.", "r²SCAN+SOC single point with band energies (4 atoms, 72 k-points, bands at 90 k-points): 14 s on 16 vCPUs (AMD EPYC).", "Gaussian-process model of a hybrid's correction to the bands, 3 runs: 1 s each on 4 vCPUs (AMD EPYC), summing to 3 s.", "HSE06+SOC single point with band energies, 2 runs (4 atoms, 75 k-points, light settings): 36 s (bands at 16 k-points) and 52 s (bands at 21 k-points) on 16 vCPUs (AMD EPYC).", "BoltzTraP2, band interpolation and Boltzmann transport (4 atoms, 12 bands, 158 irreducible k-points): 12 s on 4 vCPUs (AMD EPYC).", "BoltzTraP2, band interpolation and search for valleys (4 atoms, 12 bands, 158 irreducible k-points): 10 s on 4 vCPUs (AMD EPYC).", "Together these used 35 vCPU-minutes."]}}